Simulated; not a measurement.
{"formula": "Cu2SiS3", "space_group": "Cc", "property": "band gap under pressure", "method": {"name": "r²SCAN, from cells of slightly less and more volume with the shape and atoms relaxed, at 0 K", "program": "dft", "known_error": "In our tests of r²SCAN on nine mostly stiff crystals without moments, the gap's dE/d ln V was on average 1.0 eV from the measured one and its dE/dP 7 meV per GPa, though a soft crystal's error per GPa can be many times that."}, "notes": ["The remaining notes are on the crystal's structure and ground state.", "A crystal with this formula and space group has been made, but this one began from another, predicted structure, and needn't have the same arrangement of atoms.", "r²SCAN puts Cu's and Ag's filled d levels too high, so such a compound's gap is typically 0.6 to 1.1 eV too narrow, and can close."], "caution": "The crystal's structure or ground state is in some doubt; see the notes after the results.", "values": {"gap_slope_with_pressure_meV_per_GPa": 17.8, "gap_slope_with_log_volume_eV": -1.55, "least_direct_gap_slope_with_log_volume_eV": -3.82, "hydrostatic_bulk_modulus_GPa": 86.9}, "structure": {"cell": {"a": 10.975, "b": 6.319, "c": 7.01, "beta": 120.54}, "sites": [["Cu", "4a", 0, 0.0807, 0], ["Cu", "4a", 0.1671, 0.4139, 0.5263], ["Si", "4a", 0.3163, 0.0831, 0.9914], ["S", "4a", 0.1274, 0.0865, 0.3744], ["S", "4a", 0.2924, 0.4044, 0.9005], ["S", "4a", 0.4456, 0.0746, 0.3682]], "relaxed_in": "r²SCAN", "starting_structure": "a calculated one from the Alexandria database"}, "ground_state": {"method": "r²SCAN", "program": "dft", "energy_above_hull_meV_per_atom": 22, "band_gap_eV": 0.98, "magnetic_order": "none"}, "notes_on_the_results": {"notes": ["With 2% less and more volume (steps of 0.02 in ln V), and the shape and atoms relaxed, the pressure changes by +1.83 and −1.65 GPa, which is a bulk modulus of 86.9 GPa. Each 1% of volume changes a by 0.36%, b by 0.35% and c by 0.31%, and the angles too.", "The r²SCAN gap changes by +31 meV when squeezed and by −31 meV when stretched, so dE/d ln V is −1.55 eV and dE/dP is 17.8 meV per GPa.", "The least direct gap changes by +77 meV when squeezed and by −76 meV when stretched, so its dE/d ln V is −3.82 eV and its dE/dP is 44.0 meV per GPa.", "The remaining notes are on the crystal's structure and ground state.", "Another structure of this formula, one from the Materials Project in space group Cc too but with its atoms arranged differently, lies 16 meV per atom below the crystal."]}, "run_times": {"this_property": ["r²SCAN relaxation in a fixed cell, 7 runs (12 atoms, 200 k-points): from 19 s (2 steps) to 27 s (5 steps) on 16 vCPUs (AMD EPYC), summing to 2.7 min.", "r²SCAN single point with band energies (12 atoms, 48 k-points, bands at 61 k-points): 30 s on 4 vCPUs (AMD EPYC).", "r²SCAN single point with band energies, 2 runs (12 atoms, 120 k-points, bands at 61 k-points): 13 to 14 s each on 16 vCPUs (AMD EPYC).", "Together these used 52 vCPU-minutes."]}}